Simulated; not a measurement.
{"formula": "CaMg2AgAu4", "space_group": "R-3m", "property": "plasma frequency and Fermi velocity", "method": {"name": "r²SCAN", "program": "The DFT code and BoltzTraP2 26.3.1", "known_error": "In our tests on 28 metals, its plasma frequencies missed the measured ones by 13% in the median and were mostly too high, most of all in the magnets Fe and FeSn, at 1.7 and 2.6 times the measured."}, "notes": ["BoltzTraP2 interpolated the bands from 2891 irreducible k-points. The sums over the Fermi surface are at 300 K, without spin–orbit coupling. The plasma frequency is Drude's, unscreened. All electrons are taken to have one mean free path λ, which isn't calculated. Correlations that make electrons heavier are left out."], "structure": {"cell": {"a": 4.626, "c": 25.558}, "sites": [["Ca", "3a", 0, 0, 0], ["Mg", "6c", 0, 0, 0.2384], ["Ag", "3b", 0, 0, 0.5], ["Au", "6c", 0, 0, 0.1226], ["Au", "6c", 0, 0, 0.3921]], "relaxed_in": "r²SCAN", "starting_structure": "a calculated one from the Alexandria database"}, "values": {"plasma_frequency_eV": 5.76, "rms_fermi_velocity_1e5_m_per_s": 8.82, "resistivity_times_mean_free_path_1e-16_ohm_m2": 13.8, "lowest_plasma_frequency_eV": 4.68, "highest_plasma_frequency_eV": 6.23, "resistivity_times_mean_free_path_along_best_axis_1e-16_ohm_m2": 12.0, "resistivity_times_mean_free_path_along_worst_axis_1e-16_ohm_m2": 19.6}, "ground_state": {"method": "r²SCAN", "program": "dft", "energy_above_hull_meV_per_atom": 91, "magnetic_order": "none"}, "notes_on_the_results": {"notes": ["The plasma frequency is 6.23 eV in the ab plane and 4.68 along c, with a root mean square of 5.76. On their own k-mesh, these sums have 0.32 states per eV and atom at the Fermi level.", "The resistivity times λ is 12.0 × 10⁻¹⁶ Ω m² in the ab plane and 19.6 along c, with a harmonic mean of 13.8."]}, "run_times": {"this_property": ["r²SCAN single point with band energies (8 atoms, 338 k-points, bands at 58 k-points): 15 s on 4 vCPUs (AMD EPYC).", "r²SCAN single point with band energies, 10 runs (8 atoms, 338 k-points): from 9 s (bands at 320 k-points) to 32 s (bands at 964 k-points) on 16 vCPUs, summing to 2.7 min.", "BoltzTraP2, band interpolation and Boltzmann transport, 5 runs (8 atoms, 5 bands): from 14 s (144 irreducible k-points) to 68 s (2,891 irreducible k-points) on 4 vCPUs (Intel Xeon), summing to 2.1 min.", "Together these used 53 vCPU-minutes."]}}